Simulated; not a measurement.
{"formula": "In2ZrF11", "space_group": "Ibam", "property": "vacancy", "of": {"defect": "In vacancy", "charge": 0}, "method": {"name": "r²SCAN supercell, relaxed in a fixed cell", "program": "dft", "known_error": "In 25 pure metals the vacancy's energy was 0.3 eV from the measured one on average and up to 1.1 eV off, and five vacancies other than O's in compounds with a gap were 0.2 to 1.1 eV too low; no alloy or metallic compound was checked, and of magnetic compounds only two oxides, whose O vacancies were 0.3 and 0.9 eV too high."}, "notes": ["Only the neutral defect was calculated, though in a crystal with a gap a charged one may cost less.", "The remaining notes are on the crystal's structure and ground state.", "Where the moments lie on non-metals, the gap in r²SCAN can be far narrower than a hybrid functional's.", "r²SCAN can choose the wrong magnetic order, or give one to a crystal that really has none."], "caution": "Some of these results are doubtful; see the notes after them.", "structure": {"cell": {"a": 7.8, "b": 9.807, "c": 10.315}, "sites": [["In", "8j", 0.1659, 0.3049, 0], ["Zr", "4a", 0, 0, 0.25], ["F", "4d", 0.5, 0, 0], ["F", "8j", 0.1066, 0.6899, 0], ["F", "16k", 0.0978, 0.1665, 0.1453], ["F", "16k", 0.2089, 0.0734, 0.364]], "relaxed_in": "r²SCAN", "starting_structure": "a calculated one from the Alexandria database"}, "values": {"formation_energy_with_its_atom_put_in_its_element_eV": null, "element_as": null, "change_of_net_moment_muB": null}, "ground_state": {"method": "r²SCAN", "program": "dft", "energy_above_hull_meV_per_atom": 81, "magnetic_order": "ferromagnetic", "kind_of_order_is_decided_in_this_method": false}, "notes_on_the_results": {"notes": ["Those differ slightly, which adds to the error of any difference between the runs, and can by itself fail a check.", "Its energy isn't settled. Of the 75 atoms over 5.1 Å away, it moves 8 by more than the 0.5 Å that is allowed. The largest such move is F's 1.44 Å, so the supercell may be too small for it, or the crystal unstable. The crystal itself has a lower form, into which the defect lets it relax. With the atom put back, the supercell of 112 atoms relaxes to 2 meV per atom under the crystal, or 0.22 eV in all. There F has moved furthest, by 1.43 Å, and to within 0.1 Å the space group is P1. In a supercell of 112 atoms that repeats every 12.5 Å, the calculation gave 11.95 eV for the vacancy, against tetragonal In (space group I4/mmm). The vacancy is set against the supercell relaxed without it, which lies 0.22 eV under the undistorted crystal. The cell's net moment changed by +1.00 μB. A lone vacancy's energy in this crystal may be very different, so nothing here counts as a value. A learned potential (PET-OMat) finds the crystal itself ready to distort, as DFT does, so DFT started from the undistorted crystal. There was no general search for other minima, and one may be lower. Eight further starting structures for DFT had a new bond between two of the vacancy's anions, or one anion moved into the empty site. One of the first kind gave the lowest form. Its lead over the other forms may include the crystal's own gain.", "The remaining notes are on the crystal's structure and ground state.", "The magnetic order is undecided, since the lowest states are too close to rank with confidence."]}, "run_times": {"this_property": ["The learned potential PET-OMat, relaxations of a supercell with a vacancy (111 atoms, 1 defect position): 3.1 min on 16 vCPUs (Intel Xeon).", "r²SCAN relaxation in a fixed cell, 8 runs (4 k-points, spin-polarised): from 2.5 min (111 atoms, 20 steps) to 11 min (111 atoms, 28 steps) on 16 vCPUs, summing to 56 min.", "r²SCAN single point, 4 runs (spin-polarised): from 9 s (28 atoms, 4×4×4 k-mesh) to 5.1 min (112 atoms, 16 k-points) on 16 vCPUs, summing to 6.0 min.", "r²SCAN relaxation in a fixed cell, 2 runs (111 atoms, 4 k-points, spin-polarised): 2.1 h (41 steps) and 3.0 h (44 steps) on 16 vCPUs (Intel Xeon).", "r²SCAN single point (111 atoms, 16 k-points, spin-polarised): 21 min on 16 vCPUs (Intel Xeon).", "Together these used 104 vCPU-hours.", "Its runs, timed or not, include those on the perfect crystal, but not any shared ones behind its element's energy."]}}